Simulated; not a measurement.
{"formula": "Y4Ni4Ga", "space_group": "C2/m", "property": "relaxed structure and formation energy", "method": {"name": "r²SCAN", "program": "dft", "known_error": "On alloys and other crystals with few anions or none in our tests, it missed measured formation enthalpies by 0.05 eV per atom and volumes by 1.5% on average. Its competing phases and elements may have used any of our builds. Put on one zero, their energies agreed within 0.13 meV per atom in nine of ten, but about one magnetic run in fifty ended in another state."}, "notes": ["A learned potential took the relaxation's first steps, and DFT finished it. No distortion of lower symmetry was looked for, except any that an order of spins or orbitals brings, so the crystal may be unstable against one.", "The hull is built from a list of measured and predicted phases of these elements, in the same method. Most of those were relaxed by a learned potential and then loosely by DFT, which in a few left the potential's cell as it was.", "In our tests the cohesive energies of 22 transition metals missed by 0.4 eV per atom on average, and a compound carries its elements' errors in proportion.", "The states at the Fermi level are averaged over about 0.1 eV.", "A label such as Y1 counts that element's sites, in the structure's order.", "The formation energy is relative to hcp Y (ferromagnetic in r²SCAN, unlike the real metal; the moments lower that metal by about 40 meV per Y atom), ferromagnetic fcc Ni and α-Ga.", "Our list of phases has no other structure of this formula, so none was compared."], "values": {"formation_energy_eV_per_atom": -0.461, "energy_above_hull_meV_per_atom": 13, "cohesive_energy_eV_per_atom": 4.68, "band_gap_eV": 0.0, "states_at_fermi_level_per_eV_per_atom": 0.72, "unenhanced_sommerfeld_coefficient_mJ_per_K2_per_mol_of_atoms": 1.69, "density_g_per_cm3": 6.34, "volume_Å3_per_atom": 19.2, "magnetic_order": "none", "dimensions_of_bonding": 3, "is_polar": false, "nearest_neighbours_Å": {"Ni–Ni": 2.44, "Ni–Ga": 2.45, "Y–Ni": 2.85}, "neighbours": {"Y1": "7 Ni at 2.85 to 3.02 Å, 1 Ga at 3.31 Å and 6 Y at 3.39 to 3.58 Å", "Y2": "6 Ni (2 at 2.87, 1 at 2.88 and 3 at 2.90 Å), 3 Ga (1 at 3.15 and 2 at 3.24 Å) and 5 Y (1 at 3.39, 2 at 3.49 and 2 at 3.52 Å)", "Ni1": "2 Ni at 2.44 and 2.48 Å (118° apart) and 7 Y at 2.85 to 3.00 Å", "Ni2": "2 Ga at 2.45 Å, 2 Ni at 2.48 and 2.78 Å and 6 Y (1 at 2.88, 3 at 2.90 and 2 at 3.02 Å)", "Ga": "4 Ni at 2.45 Å and 8 Y (2 at 3.15, 4 at 3.24 and 2 at 3.31 Å) [icosahedron]"}, "lowest_mixture_of_other_formulas": [{"formula": "Y2Ni2Ga", "space_group": "Immm", "share_of_atoms": 0.556, "formation_energy_eV_per_atom": -0.554, "structure_is_from": "the Materials Project"}, {"formula": "YNi", "space_group": "Pnma", "share_of_atoms": 0.444, "formation_energy_eV_per_atom": -0.374, "structure_is_from": "the Materials Project"}], "energy_above_that_mixture_meV_per_atom": 13}, "structure": {"cell": {"a": 9.898, "b": 4.023, "c": 9.144, "beta": 108.34}, "sites": [["Y", "4i", 0.1076, 0, 0.3815], ["Y", "4i", 0.2392, 0, 0.8405], ["Ni", "4i", 0.4029, 0, 0.3784], ["Ni", "4i", 0.4633, 0, 0.1349], ["Ga", "2a", 0, 0, 0]], "relaxed_in": "r²SCAN", "before_relaxation": {"source": "a guess, made by putting other elements into another crystal's structure, and relaxing or resizing it with learned potentials", "space_group": "C2/m", "cell": {"a": 10.02, "b": 4.022, "c": 9.108, "beta": 108.82}, "sites": [["Y", "4i", 0.1079, 0, 0.3818], ["Y", "4i", 0.2403, 0, 0.841], ["Ni", "4i", 0.403, 0, 0.3772], ["Ni", "4i", 0.4647, 0, 0.1368], ["Ga", "2a", 0, 0, 0]]}}, "notes_on_the_results": {"notes": ["The relaxed crystal is itself among the listed phases, one built by analogy with a form of Y₄Co₄Ga.", "No lower state came from starting with parallel or opposed spins."]}, "run_times": {"relaxation_and_ground_state": ["The learned potential PET-OMat, first guess at the structure, which DFT may not use (9 atoms): 12 s on 4 vCPUs (AMD EPYC).", "r²SCAN single point, 3 runs (9 atoms): from 11 s (200 k-points, light settings) to 21 s (54 k-points, spin-polarised) on 4 vCPUs (AMD EPYC), summing to 44 s.", "r²SCAN single point, 9 runs: from 9 s (9 atoms, 200 k-points, spin-polarised, light settings) to 22 s (18 atoms, 100 k-points, spin-polarised, light settings) on 16 vCPUs (AMD EPYC), summing to 2.0 min.", "r²SCAN relaxation (9 atoms, 240 k-points, 6 steps): 15 s on 16 vCPUs (AMD EPYC).", "r²SCAN single point with band energies (9 atoms, 288 k-points, bands at 368 k-points): 15 s on 16 vCPUs (AMD EPYC).", "Together these used 44 vCPU-minutes."]}}